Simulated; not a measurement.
{"formula": "Li2LaNpO6", "space_group": "R-3", "property": "effective masses", "method": {"name": "r²SCAN without spin–orbit coupling or phonons, as the bare bands' conductivity masses, averaged over each edge's carriers at 300 K", "program": "The DFT code and BoltzTraP2 26.3.1"}, "notes": ["A carrier's mass is the harmonic mean over directions.", "The distance to the next band is the least at one k-point, among the states within 0.1 eV of the edge.", "Values are capped at 50 mₑ. A heavier mass is only rough, and the interpolation's noise can make it far too light.", "In reality an actinide's 5f bands are much changed by spin–orbit coupling and by correlation, which are left out, so the figures for any edge that is made of them are only a rough guide.", "Coordinates of k are in the reciprocal axes of the conventional cell.", "The remaining notes are on the crystal's structure and ground state.", "Where empty 5f levels set the gap, that in r²SCAN can be far narrower than a hybrid functional's, and we haven't tested it against measurement.", "With spin–orbit coupling a gap in r²SCAN is usually too narrow, so it needn't be nearer the real one than the gap without."], "caution": "Some of these results are doubtful; see the notes after them.", "structure": {"cell": {"a": 5.33, "c": 16.504}, "sites": [["Li", "6c", 0, 0, 0.1965], ["La", "3a", 0, 0, 0], ["Np", "3b", 0, 0, 0.5], ["O", "18f", 0.0156, 0.3579, 0.2346]], "relaxed_in": "r²SCAN", "starting_structure": "a calculated one from the Alexandria database"}, "values": {"electron_mass_mₑ": "over 50", "electron_masses_by_direction_mₑ": {"in the ab plane": "over 50", "along c": "over 50"}, "electron_density_of_states_mass_mₑ": "over 50", "conduction_bottom_at": "zone-boundary point k = (0, 0.5, 1)", "distance_to_the_next_conduction_band_eV": 0.83, "hole_mass_mₑ": 3.7, "hole_masses_by_direction_mₑ": {"in the ab plane": 3.1, "along c": 5.5}, "hole_density_of_states_mass_mₑ": 16, "effective_density_of_valence_states_at_300_K_per_cm3": 1.6e+21, "valence_top_at": "near k = (0.11, 0.19, 0.33)", "distance_to_the_next_valence_band_eV": 0.0}, "ground_state": {"method": "r²SCAN", "program": "dft", "energy_above_hull_meV_per_atom": 50, "magnetic_order": "none"}, "notes_on_the_results": {"notes": ["The conduction band comes within 0.02 eV of its bottom at a point near k = (0.11, 0.19, 0.33) too.", "Electrons, whose edge lies at the zone-boundary point k = (0, 0.5, 1): 1300 mₑ in the ab plane and 17000 along c, with a harmonic mean of 1800. Their band comes within 0.02 eV of that edge at a point near k = (0.11, 0.19, 0.33), where the gap counts as direct. Their density-of-states mass, with all bands and valleys, is 62 mₑ. At the edge's own wavevector, the next band lies 0.96 eV higher. Among the states within 0.1 eV of the edge, that vertical distance falls to about 0.83 eV.", "The gap of these bands, 1.45 eV, is well under HSE06's with spin–orbit coupling, 2.80, so their edges may be other states than the real ones, or have other shapes."], "on_the_method": {"known_error": "We have no test on bands as narrow as its electrons' and holes', whose masses depend strongly on the functional, and whose real carriers often hop as small polarons."}}, "run_times": {"this_property": ["r²SCAN single point with band energies, 2 runs (10 atoms, 81 k-points): 14 s (bands at 1 k-point) and 24 s (bands at 74 k-points) on 4 vCPUs (Intel Xeon).", "r²SCAN single point with band energies, 4 runs (10 atoms, 81 k-points): from 8 s (bands at 320 k-points) to 11 s (bands at 277 k-points) on 16 vCPUs (Intel Xeon), summing to 40 s.", "BoltzTraP2, band interpolation and Boltzmann transport (10 atoms, 4 bands, 621 irreducible k-points): 8 s on 4 vCPUs (AMD EPYC).", "Together these used 14 vCPU-minutes."]}}